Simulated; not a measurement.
{"formula": "Cd2SnO4", "space_group": "Pbam", "property": "an insulator's quasiparticle gap, as photoemission measures it", "method": {"name": "a repeat of G₀W₀, starting from the crystal as relaxed in r²SCAN", "program": "VASP 6.6.1", "settings": {"start": "r²SCAN"}, "as_run": ["G₀W₀ was repeated only on a coarser k-mesh and with the smaller bases, with no estimate of the repeat's own error. The corrections for finer meshes and for the largest basis are our DFT code's in both results, and are unchecked."], "by_quantity": ["band gap, least direct gap: G₀W₀ from r²SCAN"], "the_first_calculation_in_general": "One step of many-body perturbation theory corrects a starting functional's band edges for screened exchange and correlation. Excitons, phonons and spin–orbit coupling, which usually lower absorption edges, are left out. Started from r²SCAN it averaged 0.1 eV above 24 simple solids' measured gaps, and started from HSE06 0.3, scattering by 0.2. From r²SCAN, shallow filled d levels left gaps too narrow, by 1.4 eV in CuCl and 0.5 in ZnO, probably partly because our basis is incomplete. Our DFT code calculates the quasiparticle levels. Our own scripts extrapolate them in plane waves and k-points, interpolate the corrections onto the crystal's denser bands, and for heavy atoms may estimate spin–orbit coupling from its effect in r²SCAN."}, "notes": ["VASP repeated G₀W₀ from r²SCAN on the ground state's structure, with its own PAW files, on 4 k-points. VASP also repeated the runs that extrapolate the basis, up to a cutoff of 165 eV in the screening, on a coarse mesh. The corrections for finer meshes and higher cutoffs are our DFT code's."], "caution": "Some of these results are doubtful; see the notes after them.", "values": {"band_gap_by_G₀W₀_from_r²SCAN_in_eV": 2.2, "least_direct_gap_by_G₀W₀_from_r²SCAN_in_eV": 2.25, "excess_of_the_least_direct_gap_over_the_band_gap_by_G₀W₀_from_r²SCAN_in_eV": 0.05}, "structure": {"cell": {"a": 5.586, "b": 9.935, "c": 3.2}, "sites": [["Cd", "4g", 0.06, 0.3233, 0], ["Sn", "2b", 0, 0, 0.5], ["O", "4g", 0.2343, 0.0408, 0], ["O", "4h", 0.1361, 0.8082, 0.5]], "relaxed_in": "r²SCAN", "starting_structure": "a measured one from the Crystallography Open Database"}, "notes_on_the_results": {"notes": ["Band gap by G₀W₀: 2.20 eV with VASP's runs in place of those of our DFT code, against 2.15 from our DFT code alone. The least direct gap is 2.25 eV, against 2.20.", "G₀W₀ was repeated only on a coarser k-mesh and with the smaller bases, with no estimate of the repeat's own error. The corrections for finer meshes and for the largest basis are our DFT code's in both results, and are unchecked."]}, "run_times": {"this_calculation": ["VASP, G₀W₀@r²SCAN quasiparticle energies with their ground state, 3 runs (14 atoms, 4 k-points): from 4.1 min (496 bands, 100 eV screening cutoff) to 7.0 min (944 bands, 165 eV screening cutoff) on 16 vCPUs (AMD EPYC), summing to 15 min."]}}